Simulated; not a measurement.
{"formula": "CuAlP2S6", "space_group": "R3", "property": "electric field gradients and quadrupole couplings", "method": {"name": "r²SCAN+rVV10", "program": "dft", "known_error": "In our tests on 74 crystals, 83 quadrupole couplings of various elements lay typically 10% from the measured ones, and within 25% four times in five, though small ones can be far off."}, "notes": ["The gradients are for atoms at rest. Vzz is the tensor's principal value of largest size. A coupling is the size of eQVzz/h, for the isotope's tabulated quadrupole moment Q (Stone, IAEA, INDC(NDS)-0833, 2021). A site's number counts its element's sites in the structure's order.", "The remaining notes are on the crystal's structure and ground state.", "r²SCAN+rVV10 puts Cu's and Ag's filled d levels too high, so such a compound's gap is typically 0.6 to 1.1 eV too narrow, and can close."], "values": {"sites": {"Cu": {"Vzz_1e21_V_per_m2": 5.93, "asymmetry": 0.0, "Vzz_axis": "along c", "isotope": "63Cu", "quadrupole_coupling_size_MHz": 31.5, "highest_NQR_line_MHz": 15.8}, "Al": {"Vzz_1e21_V_per_m2": -0.188, "asymmetry": 0.0, "isotope": "27Al", "quadrupole_coupling_size_MHz": 0.667, "highest_NQR_line_MHz": 0.2}, "P1": {"Vzz_1e21_V_per_m2": -2.54, "asymmetry": 0.0}, "P2": {"Vzz_1e21_V_per_m2": 0.43, "asymmetry": 0.0}, "S1": {"Vzz_1e21_V_per_m2": 18.4, "asymmetry": 0.51, "isotope": "33S", "quadrupole_coupling_size_MHz": 30.8, "highest_NQR_line_MHz": 16.1}, "S2": {"Vzz_1e21_V_per_m2": 17.8, "asymmetry": 0.31, "isotope": "33S", "quadrupole_coupling_size_MHz": 29.9, "highest_NQR_line_MHz": 15.2}}}, "structure": {"cell": {"a": 5.952, "c": 19.341}, "sites": [["Cu", "3a", 0, 0, 0], ["Al", "3a", 0, 0, 0.4106], ["P", "3a", 0, 0, 0.6802], ["P", "3a", 0, 0, 0.793], ["S", "9b", 0.0055, 0.3501, 0.1514], ["S", "9b", 0.0191, 0.6426, 0.9856]], "relaxed_in": "r²SCAN+rVV10", "starting_structure": "a calculated one, made by putting other elements into a structure from the Materials Project or the Crystallography Open Database and relaxing it with the learned potential PET-OMat"}, "ground_state": {"method": "r²SCAN+rVV10", "program": "dft", "energy_above_hull_meV_per_atom": 3, "magnetic_order": "none"}, "notes_on_the_results": {"notes": ["By Löwdin's projections, Cu's d orbitals hold 9.79 electrons, and dxy + dx²−y² − (dxz + dyz)/2 − dz² is −0.10, with z along the axis of Vzz. These counts move charge from anions to cations, so they compare only between sites with like neighbours, and to about 0.03 electron. A positive imbalance makes Vzz more positive, but uneven p orbitals, which aren't counted, often outweigh it."]}, "run_times": {"this_property": ["r²SCAN+rVV10 single point with electric field gradients (10 atoms, 200 k-points): 21 s on 4 vCPUs (AMD EPYC).", "r²SCAN+rVV10 single point (10 atoms, 200 k-points): 37 s on 4 vCPUs (AMD EPYC).", "Together these used 3.9 vCPU-minutes."]}}